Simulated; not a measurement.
{"property": "hyperfine couplings of a paramagnetic defect, as ESR and ENDOR would see them", "host": "wurtzite AlN", "formula": "AlN", "defect": "Ca on a site of Al next to a vacancy of N", "symbol": "Ca_Al–v_N", "charge": -1, "spin_S": "1/2", "method": "Every coupling is calculated by DFT, and not measured, in the plane-wave PAW program VASP 6.6.1 (a patched build), with the tensors as in Szász, Hornos, Marsman and Gali (Phys. Rev. B 88, 075202). Each is under its method's name: the screened hybrid HSE06; DD-PBE0, an unscreened hybrid with a share of 1/ε∞ = 0.236 of exact exchange (with ε∞ from r²SCAN in our DFT code); the meta-GGA r²SCAN; or the GGA PBEsol. With less exact exchange a trapped carrier tends to spread further. The cell has 160 sites, on r²SCAN's lattice from our DFT code, with the Γ point alone, a cutoff of 400 eV and the PAW files Al_GW, Ca_sv_GW and N. The starting structure and the spin came from an earlier search over sites, shapes and spins, in r²SCAN and HSE06 in our DFT code. HSE06 relaxed it at that spin, aiming at forces under 0.05 eV/Å. Each method was then made self-consistent at that one structure and spin, from HSE06's orbitals. To show the one k-point's error, which is probably smaller in the hybrids, PBEsol was also run on a 2×2×2 Monkhorst–Pack mesh. The contact term includes VASP's perturbative term for the core's polarisation at N, which VASP finds with a GGA's potential in every method. It leaves out the frozen core's polarisation at Al and Ca. The calculation is scalar-relativistic, with no spin–orbit coupling, and so has no g shift and no orbital term. It has no vibrations either. Nuclear spins, moments and abundances are from EasySpin's table, after Stone (IAEA INDC(NDS)-0658 and 0650).", "lab_check": "For nuclei other than transition-metal guests' own, the method passed its check against 73 measured couplings of 45 centres: HSE06's median error in a coupling's size was 7%, with 65 within 30%. DD-PBE0's was 7%, r²SCAN's 10% and PBEsol's 19%. HSE06's median error in 16 measured quadrupole couplings' sizes was 8%, and 58 of 71 centres had the point group of their source's model. Signs weren't checked, and many of the measured values were read from abstracts or from others' tables. Another 8 measured centres have no finished calculation.", "known_error": "In tests in HSE06 on a few centres, the largest coupling of the atom with the most spin changed by up to 7% in a cell twice as large (5 centres, in SiC, AlN, Si₃N₄ and HfO₂), by up to 3% with a higher cutoff and finer grids (9 centres), and by under 1% when relaxed further (10). In the first two of those tests, weaker couplings changed by up to 11% and 6%. All of those were at the Γ point. For five more centres in smaller cells of InGaZnO₄, In₂O₃ and ZnO, three of them at a mean-value point, the higher cutoff and finer grids changed none by over 4%. In narrower gaps the spin reaches further, and the errors are larger: for Se⁺ in Si, in PBEsol, 512 sites on a mesh changed the nearest Si's coupling by about 20%, and a weaker one by over a factor of two. Each PAW file was tested on a few small radicals or free ions, against all-electron X2C in PySCF in the same functional, with the coupling's operator by our own code. Each isotope below has VASP's error in a for the worst test with s-like spin, and for the worst with pure p or d spin, whose a comes from polarisation alone, where there was such a test. Those errors are percentages of the all-electron HSE06 value, and a positive one lies on the side away from zero. With p or d spin, much of r²SCAN's and PBEsol's difference from HSE06 in a is this error in the core's treatment, so b and the atoms' spins compare the functionals more fairly. The field gradients weren't tested in that way. Quadrupole couplings of B, Zn, Ga, Ge and In may be somewhat off. Searching 61 defects again, with three times the random moves, found a lower state at 7 of their 183 stable charges (4%).", "definitions": "Couplings are for H = S·A·I, with the state's whole spin S, and include the sign of the isotope's magnetic moment. The isotropic part a is the contact term. The axial part b is half of the dipolar principal value of largest size, so an axial tensor has a + 2b along its axis and a − b across it. At g = 2, 28.0 MHz splits a line by 1 mT. Vzz is the electric field gradient's principal value of largest size, and η is |Vxx − Vyy|/|Vzz|. In the methods other than HSE06, b and Vzz are from the principal values whose axes lie nearest to HSE06's. An atom's spin is the net spin, in electrons, of all the space that is nearer to it than to any other atom, so a vacancy's is shared among its neighbours. The parts by angular momentum are those within its PAW sphere, which misses much of a diffuse orbital and can take in some of a neighbour's. Places are in Å from the defect's middle. They and the axes are in the Cartesian frame of the primitive cell below. A small v is a vacancy.", "notes": ["The quadrupole coupling of Al may be somewhat too small, through its PAW file."], "structure_in_HSE06": {"in_words": "One Ca lies on a 4-fold site of Al, with 4 N at 2.20 to 2.95 Å. A 4-fold site of N is empty, 1.67 Å from the Ca.", "atoms_as_element_x_y_z_spin": ["Ca -0.70 0.40 0.23 0.14", "Al 2.23 0.36 0.37 0.10", "Al 0.81 -2.15 0.43 0.13", "Al 0.74 -0.39 -2.21 0.27", "N -2.62 -0.52 -0.32 0.00", "N -0.86 2.53 -0.31 0.00", "N -0.85 0.49 2.50 0.01"]}, "spin_on_all_atoms_by_element": {"HSE06": {"Al": 0.61, "Ca": 0.14, "N": 0.25}, "DD-PBE0": {"Al": 0.61, "Ca": 0.14, "N": 0.25}, "r²SCAN": {"Al": 0.6, "Ca": 0.14, "N": 0.26}, "PBEsol": {"Al": 0.6, "Ca": 0.14, "N": 0.26}, "PBEsol on the mesh": {"Al": 0.6, "Ca": 0.14, "N": 0.27}}, "isotopes": {"⁴³Ca": {"I": "7/2", "γ/2π_MHz/T": -2.869, "Q_barn": -0.0408, "natural_abundance_percent": 0.135, "tests_on_radicals": {"with s-like spin": {"all_electron_a_in_HSE06_MHz": -299, "VASP's_error_percent": {"HSE06": 2, "r²SCAN": 3, "PBEsol": 3}}, "VASP's_error_in_b_in_HSE06_percent": -3}}, "²⁷Al": {"I": "5/2", "γ/2π_MHz/T": 11.103, "Q_barn": 0.1466, "natural_abundance_percent": 100.0, "tests_on_radicals": {"with s-like spin": {"all_electron_a_in_HSE06_MHz": 640, "VASP's_error_percent": {"HSE06": -1, "r²SCAN": -5, "PBEsol": 0}}, "with pure p spin": {"all_electron_a_in_HSE06_MHz": -118, "VASP's_error_percent": {"HSE06": 4, "r²SCAN": 11, "PBEsol": -4}}, "VASP's_error_in_b_in_HSE06_percent": 0}}, "¹⁴N": {"I": "1", "γ/2π_MHz/T": 3.078, "Q_barn": 0.02044, "natural_abundance_percent": 99.632, "tests_on_radicals": {"with s-like spin": {"all_electron_a_in_HSE06_MHz": 127, "VASP's_error_percent": {"HSE06": 2, "r²SCAN": 13, "PBEsol": 5}}, "with pure p spin": {"all_electron_a_in_HSE06_MHz": 26.2, "VASP's_error_percent": {"HSE06": 6, "r²SCAN": 67, "PBEsol": 22}}, "VASP's_error_in_b_in_HSE06_percent": 3}}}, "about_the_shells": "No symmetry was imposed on the runs. The approximate point group has those of the crystal's operations that keep the nearby atoms within 0.07 Å (0.2 Å in a flexible network, if its bonds match), and the main spins and their couplings within 15%, in HSE06 or on a mesh if one was run. Spins and tensors are averaged over it, since the supercell and its k-point often have less symmetry than the defect. Where they split like nuclei by more than that, the group found is too low. A shell is the nuclei of one element that lie about as far from the defect's middle and whose principal values match within about 5% of the largest, by symmetry or by chance. Its values are their mean, and its place, neighbours and axis are those of one of them. Only the defect's own atoms, those with the most spin and the most strongly coupled are given, and none that lies nearly as close to the defect's image in the next cell. The values are for one frozen structure, whose spin can be gathered on fewer atoms than ESR finds. A real centre that hops or tunnels between like distortions shows their average, and one on another of the host's sites may differ.", "approximate_point_group": "C1", "shells": [{"nucleus": "⁴³Ca", "count": 1, "role": "the defect's own", "place_Å": "-0.70 0.40 0.23", "from_the_nearest_atom_with_the_most_spin_Å": 2.94, "neighbours": "4 N at 2.20 to 2.95 Å", "spin_on_each_atom": {"HSE06": 0.138, "DD-PBE0": 0.138, "r²SCAN": 0.14, "PBEsol": 0.14, "PBEsol on the mesh": 0.139}, "spin_in_its_sphere_in_HSE06": {"s": 0.003, "p": 0.005, "d": 0.067}, "isotropic_a_MHz": {"HSE06": -2.36, "DD-PBE0": -2.14, "r²SCAN": -3.51, "PBEsol": -2.04, "PBEsol on the mesh": -2.36}, "axial_b_MHz": {"HSE06": -3.14, "DD-PBE0": -3.15, "r²SCAN": -3.11, "PBEsol": -3.08, "PBEsol on the mesh": -3.11}, "principal_values_in_HSE06_MHz": [-8.63, 1.65, -0.09], "axis_of_b_in_HSE06": "0.05 -0.26 0.96", "quadrupole_coupling_eQVzz/h_MHz": {"HSE06": 1.44, "DD-PBE0": 1.44, "r²SCAN": 1.47, "PBEsol": 1.42, "PBEsol on the mesh": 1.4}, "η_in_HSE06": 0.22}, {"nucleus": "²⁷Al", "count": 1, "role": "the one with the most spin in HSE06", "place_Å": "0.74 -0.39 -2.21", "neighbours": "3 N at 1.88 to 1.92 Å", "spin_on_each_atom": {"HSE06": 0.268, "DD-PBE0": 0.267, "r²SCAN": 0.274, "PBEsol": 0.239, "PBEsol on the mesh": 0.238}, "spin_in_its_sphere_in_HSE06": {"s": 0.041, "p": 0.065, "d": 0.006}, "isotropic_a_MHz": {"HSE06": 378, "DD-PBE0": 376, "r²SCAN": 397, "PBEsol": 331, "PBEsol on the mesh": 333}, "axial_b_MHz": {"HSE06": 26.6, "DD-PBE0": 26.5, "r²SCAN": 26.9, "PBEsol": 23.3, "PBEsol on the mesh": 23.2}, "principal_values_in_HSE06_MHz": [431, 352, 351], "axis_of_b_in_HSE06": "-0.05 0.12 0.99", "quadrupole_coupling_eQVzz/h_MHz": {"HSE06": 4.38, "DD-PBE0": 4.4, "r²SCAN": 4.16, "PBEsol": 4.62, "PBEsol on the mesh": 4.47}, "η_in_HSE06": 0.22}, {"nucleus": "²⁷Al", "count": 1, "place_Å": "0.81 -2.15 0.43", "from_the_nearest_atom_with_the_most_spin_Å": 3.17, "neighbours": "3 N at 1.88 to 1.94 Å", "spin_on_each_atom": {"HSE06": 0.127, "DD-PBE0": 0.127, "r²SCAN": 0.12, "PBEsol": 0.122, "PBEsol on the mesh": 0.123}, "spin_in_its_sphere_in_HSE06": {"s": 0.013, "p": 0.023, "d": 0.008}, "isotropic_a_MHz": {"HSE06": 118, "DD-PBE0": 118, "r²SCAN": 111, "PBEsol": 111, "PBEsol on the mesh": 119}, "axial_b_MHz": {"HSE06": 11.5, "DD-PBE0": 11.4, "r²SCAN": 11.6, "PBEsol": 10.2, "PBEsol on the mesh": 10.2}, "principal_values_in_HSE06_MHz": [141, 109, 104], "axis_of_b_in_HSE06": "0.17 0.96 0.23", "quadrupole_coupling_eQVzz/h_MHz": {"HSE06": 4.23, "DD-PBE0": 4.24, "r²SCAN": 3.96, "PBEsol": 4.04, "PBEsol on the mesh": 3.96}, "η_in_HSE06": 0.98}, {"nucleus": "¹⁴N", "count": 1, "place_Å": "-0.88 0.51 -2.71", "from_the_nearest_atom_with_the_most_spin_Å": 1.92, "neighbours": "4 Al at 1.91 to 1.92 Å and 1 Ca at 2.95 Å", "spin_on_each_atom": {"HSE06": 0.049, "DD-PBE0": 0.049, "r²SCAN": 0.05, "PBEsol": 0.047, "PBEsol on the mesh": 0.046}, "spin_in_its_sphere_in_HSE06": {"s": 0.008, "p": 0.025}, "isotropic_a_MHz": {"HSE06": 24.4, "DD-PBE0": 24.4, "r²SCAN": 26.2, "PBEsol": 22.6, "PBEsol on the mesh": 23.3}, "core's_part_of_a_in_HSE06_MHz": -1.51, "axial_b_MHz": {"HSE06": 2.07, "DD-PBE0": 2.07, "r²SCAN": 2.13, "PBEsol": 1.91, "PBEsol on the mesh": 1.84}, "principal_values_in_HSE06_MHz": [28.6, 22.6, 22.2], "axis_of_b_in_HSE06": "0.60 -0.27 0.75", "quadrupole_coupling_eQVzz/h_MHz": {"HSE06": 0.14, "DD-PBE0": 0.14, "r²SCAN": 0.16, "PBEsol": 0.17, "PBEsol on the mesh": 0.16}, "η_in_HSE06": 0.26}, {"nucleus": "¹⁴N", "count": 1, "place_Å": "0.71 -2.25 2.33", "from_the_nearest_atom_with_the_most_spin_Å": 4.91, "neighbours": "4 Al at 1.86 to 1.91 Å", "spin_on_each_atom": {"HSE06": 0.053, "DD-PBE0": 0.053, "r²SCAN": 0.056, "PBEsol": 0.051, "PBEsol on the mesh": 0.051}, "spin_in_its_sphere_in_HSE06": {"s": 0.008, "p": 0.028}, "isotropic_a_MHz": {"HSE06": 22.6, "DD-PBE0": 22.6, "r²SCAN": 24.9, "PBEsol": 19.7, "PBEsol on the mesh": 22.6}, "core's_part_of_a_in_HSE06_MHz": -1.82, "axial_b_MHz": {"HSE06": 2.28, "DD-PBE0": 2.29, "r²SCAN": 2.4, "PBEsol": 2.15, "PBEsol on the mesh": 2.03}, "principal_values_in_HSE06_MHz": [27.2, 20.5, 20.2], "axis_of_b_in_HSE06": "-0.08 -0.65 0.76", "quadrupole_coupling_eQVzz/h_MHz": {"HSE06": 0.15, "DD-PBE0": 0.15, "r²SCAN": 0.15, "PBEsol": 0.14, "PBEsol on the mesh": 0.13}, "η_in_HSE06": 0.41}, {"nucleus": "¹⁴N", "count": 1, "place_Å": "2.27 0.50 2.30", "from_the_nearest_atom_with_the_most_spin_Å": 4.84, "neighbours": "4 Al at 1.87 to 1.93 Å", "spin_on_each_atom": {"HSE06": 0.041, "DD-PBE0": 0.041, "r²SCAN": 0.043, "PBEsol": 0.04, "PBEsol on the mesh": 0.039}, "spin_in_its_sphere_in_HSE06": {"s": 0.006, "p": 0.02}, "isotropic_a_MHz": {"HSE06": 19.3, "DD-PBE0": 19.3, "r²SCAN": 21.1, "PBEsol": 18.0, "PBEsol on the mesh": 17.7}, "core's_part_of_a_in_HSE06_MHz": -1.21, "axial_b_MHz": {"HSE06": 1.64, "DD-PBE0": 1.64, "r²SCAN": 1.73, "PBEsol": 1.54, "PBEsol on the mesh": 1.5}, "principal_values_in_HSE06_MHz": [22.6, 17.8, 17.6], "axis_of_b_in_HSE06": "0.49 0.45 0.75", "quadrupole_coupling_eQVzz/h_MHz": {"HSE06": 0.17, "DD-PBE0": 0.17, "r²SCAN": 0.19, "PBEsol": 0.2, "PBEsol on the mesh": 0.18}, "η_in_HSE06": 0.69}, {"nucleus": "¹⁴N", "count": 1, "place_Å": "2.29 0.50 -2.79", "from_the_nearest_atom_with_the_most_spin_Å": 1.88, "neighbours": "4 Al at 1.88 Å", "spin_on_each_atom": {"HSE06": 0.037, "DD-PBE0": 0.036, "r²SCAN": 0.037, "PBEsol": 0.036, "PBEsol on the mesh": 0.035}, "spin_in_its_sphere_in_HSE06": {"s": 0.005, "p": 0.02}, "isotropic_a_MHz": {"HSE06": 16.2, "DD-PBE0": 16.2, "r²SCAN": 17.2, "PBEsol": 15.2, "PBEsol on the mesh": 14.7}, "core's_part_of_a_in_HSE06_MHz": -1.29, "axial_b_MHz": {"HSE06": 1.7, "DD-PBE0": 1.7, "r²SCAN": 1.74, "PBEsol": 1.58, "PBEsol on the mesh": 1.53}, "principal_values_in_HSE06_MHz": [19.6, 14.7, 14.4], "axis_of_b_in_HSE06": "-0.56 -0.22 0.80", "quadrupole_coupling_eQVzz/h_MHz": {"HSE06": -0.15, "DD-PBE0": -0.15, "r²SCAN": -0.13, "PBEsol": -0.11, "PBEsol on the mesh": -0.12}, "η_in_HSE06": 0.4}, {"nucleus": "²⁷Al", "count": 1, "place_Å": "-0.87 0.50 -4.61", "from_the_nearest_atom_with_the_most_spin_Å": 3.02, "neighbours": "4 N at 1.89 to 1.91 Å", "spin_on_each_atom": {"HSE06": 0.008, "DD-PBE0": 0.008, "r²SCAN": 0.008, "PBEsol": 0.008, "PBEsol on the mesh": 0.009}, "spin_in_its_sphere_in_HSE06": {"s": 0.001, "p": 0.002, "d": 0.001}, "isotropic_a_MHz": {"HSE06": 13.7, "DD-PBE0": 13.8, "r²SCAN": 14.7, "PBEsol": 14.4, "PBEsol on the mesh": 16.1}, "axial_b_MHz": {"HSE06": 1.21, "DD-PBE0": 1.22, "r²SCAN": 1.27, "PBEsol": 1.2, "PBEsol on the mesh": 1.22}, "principal_values_in_HSE06_MHz": [16.1, 12.6, 12.4], "axis_of_b_in_HSE06": "-0.38 0.10 0.92", "quadrupole_coupling_eQVzz/h_MHz": {"HSE06": 1.7, "DD-PBE0": 1.71, "r²SCAN": 1.71, "PBEsol": 1.76, "PBEsol on the mesh": 1.72}, "η_in_HSE06": 0.53}], "agreement_between_methods": {"about": "Each is against HSE06. The overlap is 1 − Σ|s − s′|/Σ(|s| + |s′|) over all atoms, and is 1 where their spins are the same. The counts and the mean are over the shells above that have a principal value of 5 MHz or more in HSE06, and the mean is of the changes' sizes, in the principal value whose axis lies nearest to that of HSE06's largest. DD-PBE0 has nearly HSE06's share of exact exchange in this host, so their agreement is little test.", "DD-PBE0": {"overlap_of_the_atoms'_spins": 1.0, "shells_with_the_same_sign_of_a": "8 of 8", "same_strongest_shell": true, "mean_change_in_the_largest_principal_value_percent": 0}, "r²SCAN": {"overlap_of_the_atoms'_spins": 0.98, "shells_with_the_same_sign_of_a": "8 of 8", "same_strongest_shell": true, "mean_change_in_the_largest_principal_value_percent": 7}, "PBEsol": {"overlap_of_the_atoms'_spins": 0.96, "shells_with_the_same_sign_of_a": "8 of 8", "same_strongest_shell": true, "mean_change_in_the_largest_principal_value_percent": 8}}, "host_crystal": {"space_group": "P6_3mc", "primitive_cell_Å": ["3.1071 0.0000 0.0000", "-1.5536 2.6908 0.0000", "0.0000 0.0000 4.9789"], "supercell_matrix": [[-4, 0, 0], [1, -2, 2], [2, 5, 0]], "nearest_image_Å": 12.4}, "run_times": ["a rough start in PBEsol or PBEsol+U, an HSE06 relaxation, and the couplings in HSE06 and then in the three other methods, and in PBEsol on a mesh, in VASP (159 atoms): 2,251 s on 16 vCPUs (AMD EPYC)."]}